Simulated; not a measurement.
{"formula": "HfNbSe4", "space_group": "P2/m", "property": "plasma frequency and Fermi velocity", "method": {"name": "r²SCAN+rVV10", "program": "The DFT code and BoltzTraP2 26.3.1", "known_error": "In our tests on 28 metals, its plasma frequencies missed the measured ones by 13% in the median and were mostly too high, most of all in the magnets Fe and FeSn, at 1.7 and 2.6 times the measured."}, "notes": ["BoltzTraP2 interpolated the bands from 396 irreducible k-points. The sums over the Fermi surface are at 300 K, without spin–orbit coupling. The plasma frequency is Drude's, unscreened. All electrons are taken to have one mean free path λ, which isn't calculated. Correlations that make electrons heavier are left out."], "values": {"plasma_frequency_eV": 3.25, "rms_fermi_velocity_1e5_m_per_s": 5.02, "resistivity_times_mean_free_path_1e-16_ohm_m2": 24.0, "lowest_plasma_frequency_eV": 1.12, "highest_plasma_frequency_eV": 4.15, "resistivity_times_mean_free_path_along_best_axis_1e-16_ohm_m2": 15.2, "resistivity_times_mean_free_path_along_worst_axis_1e-16_ohm_m2": 177}, "structure": {"cell": {"a": 6.281, "b": 3.606, "c": 6.705, "beta": 107.61}, "sites": [["Hf", "1a", 0, 0, 0], ["Nb", "1e", 0.5, 0.5, 0], ["Se", "2m", 0.2561, 0, 0.7494], ["Se", "2n", 0.254, 0.5, 0.2524]], "relaxed_in": "r²SCAN+rVV10", "starting_structure": "a calculated one from the Alexandria database"}, "ground_state": {"method": "r²SCAN+rVV10", "program": "dft", "energy_above_hull_meV_per_atom": 72, "magnetic_order": "none"}, "notes_on_the_results": {"notes": ["The plasma frequency is 4.15 eV along b, 3.62 at 2° from a and 1.12 at 2° from the normal to the ab plane, with a root mean square of 3.25. On their own k-mesh, these sums have 0.39 states per eV and atom at the Fermi level.", "The resistivity times λ is 15.2 × 10⁻¹⁶ Ω m² along b, 18.6 along a and 177 normal to the ab plane, with a harmonic mean of 24.0."]}, "run_times": {"this_property": ["r²SCAN+rVV10 single point with band energies, 3 runs (6 atoms, 300 k-points): from 7 s (bands at 320 k-points) to 22 s (bands at 144 k-points) on 16 vCPUs, summing to 40 s.", "BoltzTraP2, band interpolation and Boltzmann transport, 2 runs (6 atoms, 4 bands): 3 s (144 irreducible k-points) and 4 s (396 irreducible k-points) on 4 vCPUs (AMD EPYC).", "Together these used 11 vCPU-minutes."]}}